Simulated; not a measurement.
{"series": "H on the dangling bonds in a stack of Al₂O₃ on As-terminated In₀.₅Ga₀.₅As(001)", "what_changes": "the site", "about": "These values are gathered from the members' own records, and the series may have further members that aren't given here. A pair of members is compared in the methods that have both. The methods disagree on it if two put it in opposite orders, each by more than any stated margin, and it's otherwise too close to tell if one is within that margin. Signs are counted likewise. A percentage is null where the mean size is within the margin. Agreement between methods doesn't show that they're right.", "quantities": [{"quantity": "the binding energy against the free atoms or radicals, in eV, with the Fermi level at mid-gap in In₀.₅Ga₀.₅As", "methods_and_checks": ["Plane-wave PAW DFT, with waves that fade out about a cutoff of 510 eV and end at 561, the one k-point (¼, ¼, ¼) and 0.01 eV of Gaussian smearing. The meta-GGA r²SCAN and the screened hybrid HSE06 each relaxed all the atoms, at a fixed lattice. The learned potential PET-MAD proposed the forms. Each defect is in its lowest held charge, and a group such as OH is whole unless a note says otherwise. A layer's band edges are calculated apart, in the same functional on a k-mesh, and lined up by the potential at its inner atoms. They are the bulk material's, and lack a thin layer's confinement, though a monolayer's are those of the lone sheet. A crystal's have r²SCAN's shift from spin–orbit coupling, which nothing else has, and a glass's lie in the tails of its bands. Against 10 measured activation energies of H₂'s reaction with dangling bonds and of the H's loss, with zero-point terms, HSE06 was 0.35 eV off on average (16% of their size). That missed our marks, but beat predicting no change between like cases. The others' mean misses were: HISS 0.36 eV (17%), r²SCAN 0.39 eV (18%). At the Si and Ge of a channel, its barriers counted from H₂ in the gas were on average 0.33 eV too low (21%), and its energies to free an H atom 0.48 eV too high (18%). Some of the measured barriers count from H₂ dissolved in the oxide, which could move that first error by 0.1 eV (6%) either way. Those are all in Si, SiGe, SiC or SiO₂, and no other material's, passivant's or step's energy was checked. r²SCAN's anharmonic X–H stretches were on average 2.6% from 12 measured ones, some of them on free surfaces. That failed our check, as it did no better between like cases than predicting no change. Against 10 measured levels of dangling bonds at Si and SiC under SiO₂, HSE06 was 0.58 eV off on average (28% of the gap). That failed our check, as it did no better between like cases than predicting no change. On Si its +1/0 levels were on average 0.31 eV too low (28%), and its 0/−1 levels 0.13 eV too high (12%). On SiC those of a C adatom over a second-layer C, which may not be the measured centre, were 2.01 eV too high (62%). Against 46 measured levels of main-group defects in bulk crystals, placed in the middle of such stacks' channels, HSE06 gave a value for 43, and was 0.13 eV off on average (7% of the gap). That missed our marks, but beat predicting no change between like cases. Against 24 measured levels of transition metals placed likewise, HSE06 was 0.18 eV off on average (13% of the gap). That passed our check. Against 9 measured levels in insulators, which are less surely assigned, HSE06 gave a value for 7, and was 0.54 eV off on average (8% of the insulator's calculated gap), mostly too low. That missed our marks, but beat predicting no change between like cases. Against 36 measured valence offsets at insulators, HSE06 was 0.73 eV off on average (36% of their size), mostly too low. That missed our marks, but beat predicting no change between like cases. HSE06's isotropic hyperfine couplings were a median of 22% from 9 measured ones. That missed our marks, but beat predicting no change between like cases. For Al₂O₃ on As-terminated In₀.₅Ga₀.₅As(001), the HSE06 barrier for holes from In₀.₅Ga₀.₅As into amorphous Al₂O₃, as a mean over its interfaces, is 1.17 eV (44%) over one laboratory's measurement. For Al₂O₃ on As-terminated In₀.₅Ga₀.₅As(001), the HSE06 barrier for electrons from the valence edge of In₀.₅Ga₀.₅As into amorphous Al₂O₃, as a mean over its interfaces, is 1.76 eV (52%) under the median of 2 laboratories' measurements. On Al₂O₃ on As-terminated In₀.₅Ga₀.₅As(001): Its faces' As was allowed to bond to the film's metal but not to O, which sets a large dipole. Seven As atoms there are threefold. In HSE06 the film's bands, and probably its defects' levels with them, lie 1.7 eV lower against the channel than on a cation-terminated (001) face, and the barrier for electrons is 1.1 eV in place of 2.8. Measured barriers are nearer the latter."], "members": [{"member": "a dangling bond on As, backed by one Al, one Ga and one In, at H106, 1.1 Å into the In₀.₅Ga₀.₅As from interface 1, the upper As-terminated (001) face of In₀.₅Ga₀.₅As under Al₂O₃", "note": "At mid-gap HSE06 has the charge +1 when bare, and 0 with the passivant.", "HSE06": 2.5, "HISS": 2.61, "r²SCAN": 2.65}, {"member": "a dangling bond on As, backed by one Al, one Ga and one In, at H107, 0.8 Å into the In₀.₅Ga₀.₅As from interface 2, the lower As-terminated (001) face of In₀.₅Ga₀.₅As under Al₂O₃", "note": "At mid-gap HSE06 has the charge +1 when bare, and 0 with the passivant. Bare: In HSE06's charge +1 every held start rebonded, so that the defect left the site at which it was made, or spread into the glass. A level to a charge that stayed includes that rearrangement, which needn't be undone when the carrier returns. ", "HSE06": 2.32, "HISS": 2.46, "r²SCAN": 2.51}, {"member": "a dangling bond on As, backed by one As, one Ga and one In, at H105, 0.9 Å into the In₀.₅Ga₀.₅As from interface 1, the upper As-terminated (001) face of In₀.₅Ga₀.₅As under Al₂O₃", "note": "At mid-gap HSE06 has the charge −1 when bare, and 0 with the passivant. Bare: In r²SCAN the search found a lower electronic state for charge +1, whose energy is given without a relaxation of its own. With the passivant: In HSE06's charge −1 and −2 every held start rebonded, so that the defect left the site at which it was made, or spread into the glass. A level to a charge that stayed includes that rearrangement, which needn't be undone when the carrier returns.", "HSE06": 2.73, "HISS": 2.83, "r²SCAN": 2.69}, {"member": "a dangling bond on As, backed by one As, one Ga and one In, at H108, 1.3 Å into the In₀.₅Ga₀.₅As from interface 2, the lower As-terminated (001) face of In₀.₅Ga₀.₅As under Al₂O₃", "note": "At mid-gap HSE06 has the charge −1 when bare, and 0 with the passivant. Bare: In HSE06's charge +1 every held start rebonded, so that the defect left the site at which it was made, or spread into the glass. A level to a charge that stayed includes that rearrangement, which needn't be undone when the carrier returns.", "HSE06": 2.54, "HISS": 2.59, "r²SCAN": 2.52}], "agreement": {"margin": 0.05, "all methods": {"on_each_member's_sign": {"agree": 4, "disagree": 0}, "on_each_pair's_order": {"agree": 3, "disagree": 0, "too_close_to_tell": 3}}, "HISS against HSE06": {"on_each_member's_sign": {"agree": 4, "disagree": 0}, "on_each_pair's_order": {"agree": 5, "disagree": 0, "too_close_to_tell": 1}, "mean_difference": 0.1, "mean_absolute_difference_as_percent_of_the_mean_size": 4.0, "mean_absolute_difference_in_changes_between_members_as_percent_of_their_mean_size": 22.0}, "r²SCAN against HSE06": {"on_each_member's_sign": {"agree": 4, "disagree": 0}, "on_each_pair's_order": {"agree": 3, "disagree": 0, "too_close_to_tell": 3}, "mean_difference": 0.07, "mean_absolute_difference_as_percent_of_the_mean_size": 4.0, "mean_absolute_difference_in_changes_between_members_as_percent_of_their_mean_size": 67.7}}}, {"quantity": "the energy that passivation takes up, in eV, with atoms exchanged with their elements and the Fermi level at mid-gap in In₀.₅Ga₀.₅As", "methods_and_checks": ["Plane-wave PAW DFT, with waves that fade out about a cutoff of 510 eV and end at 561, the one k-point (¼, ¼, ¼) and 0.01 eV of Gaussian smearing. The meta-GGA r²SCAN and the screened hybrid HSE06 each relaxed all the atoms, at a fixed lattice. The learned potential PET-MAD proposed the forms. Each defect is in its lowest held charge, and a group such as OH is whole unless a note says otherwise. A layer's band edges are calculated apart, in the same functional on a k-mesh, and lined up by the potential at its inner atoms. They are the bulk material's, and lack a thin layer's confinement, though a monolayer's are those of the lone sheet. A crystal's have r²SCAN's shift from spin–orbit coupling, which nothing else has, and a glass's lie in the tails of its bands. Against 10 measured activation energies of H₂'s reaction with dangling bonds and of the H's loss, with zero-point terms, HSE06 was 0.35 eV off on average (16% of their size). That missed our marks, but beat predicting no change between like cases. The others' mean misses were: HISS 0.36 eV (17%), r²SCAN 0.39 eV (18%). At the Si and Ge of a channel, its barriers counted from H₂ in the gas were on average 0.33 eV too low (21%), and its energies to free an H atom 0.48 eV too high (18%). Some of the measured barriers count from H₂ dissolved in the oxide, which could move that first error by 0.1 eV (6%) either way. Those are all in Si, SiGe, SiC or SiO₂, and no other material's, passivant's or step's energy was checked. r²SCAN's anharmonic X–H stretches were on average 2.6% from 12 measured ones, some of them on free surfaces. That failed our check, as it did no better between like cases than predicting no change. Against 10 measured levels of dangling bonds at Si and SiC under SiO₂, HSE06 was 0.58 eV off on average (28% of the gap). That failed our check, as it did no better between like cases than predicting no change. On Si its +1/0 levels were on average 0.31 eV too low (28%), and its 0/−1 levels 0.13 eV too high (12%). On SiC those of a C adatom over a second-layer C, which may not be the measured centre, were 2.01 eV too high (62%). Against 46 measured levels of main-group defects in bulk crystals, placed in the middle of such stacks' channels, HSE06 gave a value for 43, and was 0.13 eV off on average (7% of the gap). That missed our marks, but beat predicting no change between like cases. Against 24 measured levels of transition metals placed likewise, HSE06 was 0.18 eV off on average (13% of the gap). That passed our check. Against 9 measured levels in insulators, which are less surely assigned, HSE06 gave a value for 7, and was 0.54 eV off on average (8% of the insulator's calculated gap), mostly too low. That missed our marks, but beat predicting no change between like cases. Against 36 measured valence offsets at insulators, HSE06 was 0.73 eV off on average (36% of their size), mostly too low. That missed our marks, but beat predicting no change between like cases. HSE06's isotropic hyperfine couplings were a median of 22% from 9 measured ones. That missed our marks, but beat predicting no change between like cases. For Al₂O₃ on As-terminated In₀.₅Ga₀.₅As(001), the HSE06 barrier for holes from In₀.₅Ga₀.₅As into amorphous Al₂O₃, as a mean over its interfaces, is 1.17 eV (44%) over one laboratory's measurement. For Al₂O₃ on As-terminated In₀.₅Ga₀.₅As(001), the HSE06 barrier for electrons from the valence edge of In₀.₅Ga₀.₅As into amorphous Al₂O₃, as a mean over its interfaces, is 1.76 eV (52%) under the median of 2 laboratories' measurements. On Al₂O₃ on As-terminated In₀.₅Ga₀.₅As(001): Its faces' As was allowed to bond to the film's metal but not to O, which sets a large dipole. Seven As atoms there are threefold. In HSE06 the film's bands, and probably its defects' levels with them, lie 1.7 eV lower against the channel than on a cation-terminated (001) face, and the barrier for electrons is 1.1 eV in place of 2.8. Measured barriers are nearer the latter."], "members": [{"member": "a dangling bond on As, backed by one Al, one Ga and one In, at H106, 1.1 Å into the In₀.₅Ga₀.₅As from interface 1, the upper As-terminated (001) face of In₀.₅Ga₀.₅As under Al₂O₃", "note": "At mid-gap HSE06 has the charge +1 when bare, and 0 with the passivant.", "HSE06": -0.24, "HISS": -0.35, "r²SCAN": -0.31}, {"member": "a dangling bond on As, backed by one Al, one Ga and one In, at H107, 0.8 Å into the In₀.₅Ga₀.₅As from interface 2, the lower As-terminated (001) face of In₀.₅Ga₀.₅As under Al₂O₃", "note": "At mid-gap HSE06 has the charge +1 when bare, and 0 with the passivant. Bare: In HSE06's charge +1 every held start rebonded, so that the defect left the site at which it was made, or spread into the glass. A level to a charge that stayed includes that rearrangement, which needn't be undone when the carrier returns. ", "HSE06": -0.05, "HISS": -0.19, "r²SCAN": -0.17}, {"member": "a dangling bond on As, backed by one As, one Ga and one In, at H105, 0.9 Å into the In₀.₅Ga₀.₅As from interface 1, the upper As-terminated (001) face of In₀.₅Ga₀.₅As under Al₂O₃", "note": "At mid-gap HSE06 has the charge −1 when bare, and 0 with the passivant. Bare: In r²SCAN the search found a lower electronic state for charge +1, whose energy is given without a relaxation of its own. With the passivant: In HSE06's charge −1 and −2 every held start rebonded, so that the defect left the site at which it was made, or spread into the glass. A level to a charge that stayed includes that rearrangement, which needn't be undone when the carrier returns.", "HSE06": -0.46, "HISS": -0.57, "r²SCAN": -0.36}, {"member": "a dangling bond on As, backed by one As, one Ga and one In, at H108, 1.3 Å into the In₀.₅Ga₀.₅As from interface 2, the lower As-terminated (001) face of In₀.₅Ga₀.₅As under Al₂O₃", "note": "At mid-gap HSE06 has the charge −1 when bare, and 0 with the passivant. Bare: In HSE06's charge +1 every held start rebonded, so that the defect left the site at which it was made, or spread into the glass. A level to a charge that stayed includes that rearrangement, which needn't be undone when the carrier returns.", "HSE06": -0.28, "HISS": -0.32, "r²SCAN": -0.19}], "agreement": {"margin": 0.05, "all methods": {"on_each_member's_sign": {"agree": 3, "disagree": 0, "too_close_to_tell": 1}, "on_each_pair's_order": {"agree": 3, "disagree": 0, "too_close_to_tell": 3}}, "HISS against HSE06": {"on_each_member's_sign": {"agree": 3, "disagree": 0, "too_close_to_tell": 1}, "on_each_pair's_order": {"agree": 5, "disagree": 0, "too_close_to_tell": 1}, "mean_difference": -0.1, "mean_absolute_difference_as_percent_of_the_mean_size": 38.8, "mean_absolute_difference_in_changes_between_members_as_percent_of_their_mean_size": 23.6}, "r²SCAN against HSE06": {"on_each_member's_sign": {"agree": 3, "disagree": 0, "too_close_to_tell": 1}, "on_each_pair's_order": {"agree": 3, "disagree": 0, "too_close_to_tell": 3}, "mean_difference": 0.0, "mean_absolute_difference_as_percent_of_the_mean_size": 36.9, "mean_absolute_difference_in_changes_between_members_as_percent_of_their_mean_size": 64.6}}}]}